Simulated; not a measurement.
{"formula": "HfZr2InC", "space_group": "P4/mmm", "property": "electric field gradients and quadrupole couplings", "method": {"name": "r²SCAN", "program": "dft", "known_error": "In our tests on 74 crystals, 83 quadrupole couplings of various elements lay typically 10% from the measured ones, and within 25% four times in five, though small ones can be far off."}, "notes": ["The gradients are for atoms at rest. Vzz is the tensor's principal value of largest size. A coupling is the size of eQVzz/h, for the isotope's tabulated quadrupole moment Q (Stone, IAEA, INDC(NDS)-0833, 2021).", "Spin–orbit coupling is left out, which can move the gradients at and beside Hf and In. In our tests it moved some heavy elements' by next to nothing, and Bi's in Bi₂Se₃ by over half."], "caution": "Some of these results are doubtful; see the notes after them.", "structure": {"cell": {"a": 4.573, "c": 4.49}, "sites": [["Hf", "1a", 0, 0, 0], ["Zr", "2e", 0, 0.5, 0.5], ["In", "1c", 0.5, 0.5, 0], ["C", "1b", 0, 0, 0.5]], "relaxed_in": "r²SCAN", "starting_structure": "a calculated one from the Alexandria database"}, "values": {"sites": {"Hf": {"Vzz_1e21_V_per_m2": -58.7, "asymmetry": 0.0, "isotope": "177Hf", "quadrupole_coupling_size_MHz": 4782, "highest_NQR_line_MHz": 1025}, "Zr": {"Vzz_1e21_V_per_m2": -22.6, "asymmetry": 0.03, "isotope": "91Zr", "quadrupole_coupling_size_MHz": 96.4, "highest_NQR_line_MHz": 28.9}, "In": {"Vzz_1e21_V_per_m2": -1.38, "asymmetry": 0.0, "Vzz_axis": "along c", "isotope": "115In", "quadrupole_coupling_size_MHz": 25.8, "highest_NQR_line_MHz": 4.3}, "C": {"Vzz_1e21_V_per_m2": -0.06, "asymmetry": 0.0}}}, "ground_state": {"method": "r²SCAN", "program": "dft", "energy_above_hull_meV_per_atom": 69, "magnetic_order": "none"}, "notes_on_the_results": {"notes": ["By Löwdin's projections, In's p orbital along the axis of Vzz holds 0.89 electrons, and the two across it 0.89 each on average. These counts move charge from anions to cations, so they compare only between sites with like neighbours, and to about 0.03 electron. In our tests an imbalance of under 0.2 electron followed the gradient poorly.", "At Hf, Zr and C, a coarser mesh of k-points may change the gradient by up to a quarter, or by 0.04 × 10²¹ V/m² where it is small."]}, "run_times": {"this_property": ["r²SCAN single point with electric field gradients, 2 runs (5 atoms): 14 s (2,016 k-points) and 24 s (4,056 k-points) on 4 vCPUs (AMD EPYC).", "r²SCAN single point (5 atoms, 896 k-points): 11 s on 4 vCPUs (AMD EPYC).", "Together these used 3.3 vCPU-minutes."]}}